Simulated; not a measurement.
{"film": "amorphous In–Zn oxide (In:Zn = 1:3)", "defect": "one added H", "method": "Plane-wave PAW DFT in VASP 6.6.1, with the potentials In_d, Ga_d_GW, Zn, O and H, at 450 eV, in a periodic amorphous cell of about 72 metal atoms, made self-consistent at the one k-point (¼, ¼, ¼). Each run begins with a rough one in PBEsol, which in a charged cell gives a BRMIX warning, as it starts from neutral atoms. Every run is a single point at a structure that r²SCAN relaxed in our DFT code, in a cell that a learned potential had quenched. A defect's structure is a minimum from a search about one site. It needn't be the lowest there, nor its charge the stable one. The cell has one defect for about 100 O, and a uniform background cancels any charge. Its O are matched to the perfect film's by the least movement, which also names any vacant site, and a distance from the defect is from the nearest of that site and its H. r²SCAN and LAK are meta-GGAs, and HSE06 is a screened hybrid. A shift is a core electron's binding energy, as XPS sees it, less its element's mean in the perfect cell. An initial-state shift has no hole, and is that of the depth of r²SCAN's 1s level, for the metals too. A shift with the hole comes from the cost in total energy of taking an electron from one atom's O 1s, In 3d, Ga 2p or Zn 2p shell and out of the cell, while the valence electrons relax, without spin, and the atoms and the other core electrons are held. That cost less the 1s level's depth is set against its mean over eight O, or two atoms of that metal, drawn at random from the perfect cell, and the difference is added to the initial-state shift. A defect's cell is aligned with the perfect one on the levels of the half of the atoms that lie furthest from the defect. The atoms described are any hydroxyl's O, the nearest metal to any H on metal and, where electrons are trapped, the nearby metal or pair of metals whose spheres gain most s electrons in r²SCAN. Beside an H, those must also match the metals that hold the electrons in our DFT code. If that leaves no O or no metal, the most changed one is added, which is that within 4 Å whose 1s level the defect moves most, up or down. In, Ga and Zn count as bonded to O within 2.65, 2.35 and 2.5 Å, and to H within 2.45, 2.2 and 2.25, and H to O within 1.3.", "film's_making": "The film is modelled by 7 cubic, periodic and stoichiometric cells of 153 atoms, with no surface and no hydrogen of their own. A learned potential cooled each from a melt, at 30 K/ps from 1,900 to 700 K, at no pressure. Most compositions were cooled more slowly, but those like this one then tend to crystallise. 3 more of this film's cells were dropped for beginning to crystallise. r²SCAN relaxed the cells to zero pressure, though a cube keeps a shear stress of about 1 GPa, and aged them: it put a vacancy (neutral, and +2) or a proton at each O, or a hydride beside each metal atom, relaxed, undid that and relaxed again, and kept any form that was over 0.04 eV lower with no O–O or metal–metal bond. A wider search can still find lower ones. A sputtered or ALD film isn't made so, and its structure may differ.", "known_errors": "An initial-state shift can have the wrong sign beside a defect: in our first 450 or so defects, r²SCAN's hole added 0.4 to 1.0 eV at a hydroxyl, and took 0.3 to 1.0 eV from a metal with trapped electrons, 0.2 ± 0.1 from a hydride's metal and 0.1 ± 0.2 from an O beside a vacancy. Beside a charged defect that was alone, with no free carriers, the shifts would be roughly 0.2 eV higher for each positive charge and lower for each negative one, which can be 100% of them, and that isn't added. The few drawn atoms leave the zero of the shifts with a hole unsure by about 0.04 eV, or 8% of a shift of 0.5 eV. In five defects' cells, a cutoff of 600 eV or four k-points moved r²SCAN's shifts by at most 0.01 eV, or 2% of their mean size. Between gases, such shifts were within about 5% of those of PySCF with all electrons, though each metal had only two or three gases. No larger cell was tried, and no second code has repeated a film.", "lab_check": "Against hydroxyls' measured O 1s shifts in eight crystalline hydroxides and oxyhydroxides, r²SCAN's were 14% (0.16 eV) off on average, mostly too small, which passes our bar of 25%. LAK's and HSE06's were 12% off. In amorphous InGaZnO₄, ZnGa₂O₄ and ZnAl₂O₄, seven separations of O 1s from a metal's line, less the same in that metal's own oxide, were 92% (0.23 eV) off in r²SCAN, which misses that bar, though the sources themselves scatter by 0.1 to 0.3 eV. The shifts of metal–metal bonds in GaSe and InSe had the right sign and were 33% too small, but are too few for a test. No shift at a vacancy or a hydride was checked.", "series": "XPS shifts: added H atoms in amorphous In–Zn oxide (In:Zn = 1:3)", "cell": {"name": "cell 1, site 129", "atoms_with_no_defect": "In18 Zn54 O81", "side_Å": 12.35, "film's_density_g/cm³": 6.03}, "charge": "+1", "hydrogen_is": "a hydroxyl", "atoms_within_4_Å_of_the_defect_or_described_below,_by_their_numbers_in_this_cell,_xyz_in_Å": "H 153: 0.00 0.00 0.00; O 144: -0.66 -0.71 -0.28; O 129: 0.74 1.36 -0.05; Zn 71: -2.10 0.71 -0.80; Zn 24: -0.33 1.83 1.60; Zn 48: -1.51 -1.55 1.25; Zn 29: 0.05 -1.75 -1.80; In 17: 0.75 1.23 -2.19; O 98: 0.25 -1.64 2.22; O 111: -2.17 1.39 1.04; In 1: 1.86 -2.07 0.82; O 138: 1.90 -2.13 -1.32; O 133: -1.22 2.11 -2.10; O 106: -0.12 -0.44 -3.21; In 6: 2.79 1.62 0.34; O 120: 2.98 -0.38 1.38; O 78: 0.65 1.07 3.13; O 119: 2.88 0.80 -1.78; O 95: -2.83 -0.46 -2.21; O 90: -1.10 -3.28 -1.89; O 137: 0.01 3.80 1.11; O 136: -3.17 -1.13 2.10; In 8: -0.87 3.80 -0.80", "atoms": [{"line": "O 1s of atom 144", "is": "a hydroxyl's O", "neighbours_(and_how_many_O_each_metal_has)": "Zn at 1.94 Å (4 O), Zn at 1.97 Å (4 O), Zn at 2.09 Å (4 O); H at 1.015 Å", "from_the_defect_Å": 1.02, "in_the_perfect_film": "Zn at 1.93 Å (4 O), Zn at 1.94 Å (4 O), Zn at 2.05 Å (4 O), In at 2.26 Å (5 O)", "moved_from_there_Å": 0.23, "initial-state_shift_in_r²SCAN_eV": 0.96, "of_which_the_change_from_the_perfect_film_eV": 0.94, "shift_with_the_hole_eV": {"r²SCAN": 1.63, "LAK": 1.76, "HSE06": 1.65}}, {"line": "Zn 2p of atom 29", "is": "the most changed metal within 4 Å", "neighbours": "O at 1.91, 1.93, 1.95 and 1.97 Å; nearest metal Zn at 2.78 Å", "from_the_defect_Å": 2.51, "in_the_perfect_film": "O at 1.91, 1.92, 1.94 and 1.99 Å; nearest metal Zn at 2.70 Å", "moved_from_there_Å": 0.15, "initial-state_shift_in_r²SCAN_eV": 0.23, "of_which_the_change_from_the_perfect_film_eV": 0.14, "shift_with_the_hole_eV": {"r²SCAN": 0.16, "LAK": 0.13, "HSE06": 0.19}}], "other_atoms_within_4_Å": {"columns": "the atom (and its neighbours), its distance from the defect in Å, its initial-state shift in r²SCAN, and the change in that from the perfect film, in eV", "rows": ["O 129 (In2Zn, was In3Zn) 1.55 0.01 0.14", "Zn 71 (4 O) 2.36 0.55 0.09", "Zn 24 (4 O) 2.45 0.13 -0.03", "Zn 48 (4 O) 2.51 0.20 0.12", "In 17 (5 O) 2.62 0.25 0.07", "O 98 (In3Zn) 2.77 0.09 0.18", "O 111 (InZn3) 2.78 -0.08 -0.05", "In 1 (5 O) 2.90 0.36 0.05", "O 138 (InZn3) 3.15 0.72 0.24", "O 133 (In2Zn2) 3.22 0.37 0.19", "O 106 (InZn3) 3.24 0.42 0.01", "In 6 (6 O) 3.25 -0.12 -0.01", "O 120 (In2Zn2) 3.30 0.29 -0.16", "O 78 (InZn3) 3.37 0.15 0.01", "O 119 (In3Zn2) 3.48 -0.08 -0.03", "O 95 (Zn4) 3.62 0.15 -0.03", "O 90 (Zn4) 3.94 0.50 0.08", "O 137 (InZn3) 3.95 0.43 0.28", "O 136 (In2Zn2) 3.97 0.07 0.07", "In 8 (5 O, was 6 O) 3.98 0.14 0.08"]}, "initial-state_shifts_in_r²SCAN_of_the_cell's_80_O_other_than_a_hydroxyl's": {"mean_change_from_the_perfect_film_of_the_13_within_4_Å_eV": 0.07, "greatest_eV": {"here": 0.72, "at_the_same_sites_in_the_perfect_film": 0.66}, "number_over_+0.8_eV": {"here": 0, "at_the_same_sites_in_the_perfect_film": 0}}, "rough_addition_to_the_shifts_beside_the_defect_if_it_were_alone,_with_no_background_or_free_carriers,_as_a_point_charge_in_the_film's_calculated_static_permittivity_eV": 0.2, "mean_seconds_for_one_hole_on_16_vCPUs,_with_the_last_two_starting_from_r²SCAN's_orbitals": {"the start in PBEsol": 208, "r²SCAN": 340, "LAK": 572, "HSE06": 2584}, "run_times": ["r²SCAN ground state, with core levels and field gradients, in VASP, 2 runs (153 to 154 atoms): 464 to 1,467 s each on 16 vCPUs (AMD EPYC).", "single points with a core hole in r²SCAN, then LAK, then HSE06, in VASP, 2 runs (154 atoms): 3,443 to 3,972 s each on 16 vCPUs (AMD EPYC).", "LAK ground state, with core levels and field gradients, in VASP (154 atoms): 685 s on 16 vCPUs (AMD EPYC).", "HSE06 ground state, with core levels and field gradients, in VASP (154 atoms): 2,286 s on 16 vCPUs (AMD EPYC)."]}